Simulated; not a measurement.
{"formula": "Ba2Sn3O8", "space_group": "C2/m", "property": "point defect", "of": {"defect": "Nd on Ba's site"}, "method": {"name": "HSE06 supercell at one k-point, with the atoms held where r²SCAN left them after a search in PBEsol, and corrected for its size, with the 4f electrons of Nd held in the core, as many as Nd³⁺ has", "program": "VASP 6.6.1, with our DFT code for the band gap and the permittivities, and pydefect 0.10.1 for the correction", "known_error": "This sort of defect wasn't checked systematically, but donors' levels deeper than 0.1 eV were 0.3 eV from measured ones on average, and anion vacancies' 0.5 eV; any level at which the 4f shell of Nd gains or loses an electron is missing, and so is any charge that needs one."}, "notes": ["Charges from +1 to −1 were calculated, in a supercell of 65 atoms whose images lie 10.2 Å apart. There, at one mean-value k-point, away from Γ, VASP relaxed ten defect structures with PBEsol, and then, with r²SCAN, the best at each charge that the defect held. A relaxation stops, often at its first step in the second functional, once it is predicted to gain under 4 meV more in the first or 8 meV in the second, and that gain is counted. One that runs out of steps may have up to 50 meV left. The size correction (after Kumagai and Oba) uses a static permittivity of 9.3 to 10.4 by axis.", "Only the nearest neighbours are listed, so longer bonds may be left out.", "The remaining notes are on the crystal's structure and ground state.", "The gap in r²SCAN is typically 20 to 30% too narrow, by our tests."], "caution": "Some of these results are doubtful; see the notes after them.", "values": {"host_band_gap_eV": 3.87, "stable_charges": [1, 0], "further_charges_may_be_stable": true, "transition_levels": [{"charges": "+1/0", "above_valence_band_eV": 3.81, "below_conduction_band_eV": 0.05, "kind": "shallow donor"}]}, "structure": {"cell": {"a": 12.628, "b": 6.49, "c": 5.475, "beta": 110.01}, "sites": [["Ba", "4i", 0.2822, 0, 0.832], ["Sn", "2a", 0, 0, 0], ["Sn", "4h", 0, 0.2594, 0.5], ["O", "4i", 0.0914, 0, 0.4031], ["O", "4i", 0.3966, 0, 0.5215], ["O", "8j", 0.0929, 0.2169, 0.8853]], "relaxed_in": "r²SCAN", "starting_structure": "a calculated one, made by putting other elements into a structure from the Materials Project or the Crystallography Open Database and relaxing it with the learned potential PET-OMat"}, "ground_state": {"method": "r²SCAN", "program": "our DFT code", "energy_above_hull_meV_per_atom": 46, "magnetic_order": "none"}, "notes_on_the_results": {"notes": ["VASP then ran HSE06 on two of the defect's structures and on the perfect cell, with the atoms held. Those are the states that were stable in r²SCAN or might become so, and the hybrid hasn't tested any other charge. The valence-band top is the perfect cell's highest level, moved by r²SCAN's step from its k-point to the true top, and the gap of 3.9 eV is HSE06's by our DFT code. These values leave out spin–orbit coupling, which hardly changes the ground state's gap.", "As the Fermi level rises through the gap, the defect's charge goes from +1 to 0. (+1/0) is shallow: no deeper state of its electron was found, and a hydrogen-like model with a calculated band mass of 0.37 free-electron masses binds it by roughly 0.052 eV. No negative state was found to be stable in the gap (but no starting structure put a second electron into the first one's distortion).", "Counting from the valence-band top, the study from r²SCAN's energies, in the same gap, has (+1/0) at 3.77 eV. That study's energy at a charge of 0 isn't plain r²SCAN's, whose self-interaction tends to spread a carrier. The trapped electron's energy is taken from its orbital, as calculated in the same structure without that carrier. Not all of that study's levels are settled.", "At a charge of +1, it has 6 O at 2.35 to 2.64 Å, where Ba had 6 O at 2.57 to 2.87 Å.", "The 4f electrons of Nd are held in the core, so any band edge, level or trapping that they would bring is left out. At a charge of −1 the extra electrons spread widely from each of the search's usual starting structures that settled in PBEsol, whose conduction band lies too low. So four distorted starting structures were relaxed again at a k-point where that band lies 0.63 eV higher. None gave a settled structure with those electrons localised in the gap. A DX centre isn't ruled out.", "A shallow level's depth isn't the hybrid's own, since the model takes its mass and permittivity from the study in r²SCAN. HSE06 often makes so wide a gap too narrow, by a few tenths of an eV or, in the widest, by over 2 eV, so levels may lie further from one edge or both than is given, and one just inside the true gap may be missed."]}, "run_times": {"this_property": ["Our DFT code, r²SCAN single point (13 atoms, 48 k-points): 6 s on 4 vCPUs (AMD EPYC 9R45).", "Our DFT code, HSE06 single point with band energies (13 atoms, 48 k-points, bands at 3 k-points): 82 s on 16 vCPUs (AMD EPYC).", "Our DFT code, r²SCAN single point with band energies (13 atoms, 100 k-points, bands at 4 k-points): 16 s on 4 vCPUs (AMD EPYC).", "Our DFT code, r²SCAN DFPT Γ-point phonons, permittivity and Born charges with their ground state (13 atoms, 48 k-points, further k-points of its own for the field's response): 29 s on 16 vCPUs (AMD EPYC).", "pydefect, finite-size charge corrections, 17 runs: 2 to 3 s each on 4 vCPUs, summing to 38 s.", "Its runs, timed or not, include those on the perfect crystal, and the semilocal search for the defect's structures."]}}